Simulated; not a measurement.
{"formula": "KNdPdO3", "space_group": "C2/m", "property": "orbital make-up of the electronic states", "method": {"name": "r²SCAN, with Löwdin's projections of the states", "program": "our DFT code", "known_error": "In our tests on 61 crystals, our DFT code and VASP agreed within 0.05 eV on a centre and 1 point on a share nine times in ten, but another choice of orbitals often changes a share by 10 to 60% of itself, and typically moves a centre by 0.1 eV, or by 0.3 for an early metal's d and 0.7 for a metal's p."}, "notes": ["Our DFT code projects the states on free atoms' orbitals, made orthogonal by Löwdin's method, and our own script averages over energy, so counts and shares are approximate.", "A shell's centre is the mean energy of the middle 80% of its filled states, over all its element's atoms, and its marks are the means around their 10% and 90% points. Its count includes its share of the bonds, so a formally empty shell has one too.", "What a shell has below the lowest energy that is counted, as in the 2s bands of N, O and F, is left out, so its count can be short.", "Energies are from the valence-band top, and states are counted down to −12 eV, or −17 for K 3p. A shell may have gaps between its marks, so its centre is a mean and needn't be a level. Weight in a distant band can pull a mark far out, and the centre too.", "The shares of the highest filled and the lowest empty state are means over any states that are degenerate with them. Those within 0.3 eV can differ, since a flatter band nearby can outweigh that state.", "The rest of the states lies in shells that aren't named, such as most elements' outer s, or in no orbital, as between the atoms. Most metals' empty p shells aren't projected on, so their neighbours' counts and shares take in part of that weight.", "The d shell of Nd is wide enough to take in part of the neighbours' states, so its weight in the filled states can be too high.", "The remaining notes are on the crystal's structure and ground state.", "Nd is calculated as trivalent, with its 4f electrons held in the core, so their moment and levels are left out. Its PAW file is pslibrary's, regenerated with an added f projector that was set by agreement with VASP."], "caution": "The crystal's structure or ground state is in some doubt; see the notes after the results.", "values": {"filled_shells": {"K 3p": {"electrons_per_atom": 6.0, "centre_eV": -13.04, "lower_mark_eV": -13.2, "upper_mark_eV": -12.9}, "Nd 5d": {"electrons_per_atom": 1.3, "centre_eV": -3.19, "lower_mark_eV": -5.0, "upper_mark_eV": -1.1}, "Pd 4d": {"electrons_per_atom": 8.5, "centre_eV": -2.46, "lower_mark_eV": -5.1, "upper_mark_eV": -0.5}, "O 2p": {"electrons_per_atom": 5.0, "centre_eV": -2.83, "lower_mark_eV": -5.1, "upper_mark_eV": -0.7}}, "shares_within_0.3_eV_of_the_valence_band_top_percent": {"Pd 4d": 49, "O 2p": 46, "Nd 5d": 2, "the rest": 3}, "shares_within_0.3_eV_of_the_conduction_band_bottom_percent": {"Pd 4d": 55, "O 2p": 26, "Nd 5d": 2, "the rest": 16}, "shares_of_the_highest_filled_state_percent": {"Pd 4d": 49, "O 2p": 46, "Nd 5d": 2, "the rest": 3}, "shares_of_the_lowest_empty_state_percent": {"Pd 4d": 57, "O 2p": 21, "Nd 5d": 2, "the rest": 20}}, "structure": {"cell": {"a": 13.262, "b": 3.95, "c": 7.407, "beta": 105.07}, "sites": [["K", "4i", 0.1428, 0, 0.0648], ["Nd", "4i", 0.1495, 0, 0.5794], ["Pd", "4i", 0.4937, 0, 0.7268], ["O", "4i", 0.0063, 0, 0.3051], ["O", "4i", 0.3322, 0, 0.6346], ["O", "4i", 0.348, 0, 0.2188]], "relaxed_in": "r²SCAN", "starting_structure": "a measured one from the Crystallography Open Database"}, "ground_state": {"method": "r²SCAN", "program": "our DFT code", "energy_above_hull_meV_per_atom": 0, "magnetic_order_without_4f_moments": "none"}, "notes_on_the_results": {"notes": ["The highest energy at which K 3p holds most of the states is −12.88 eV, and the next band begins 5.95 eV above that.", "The remaining notes are on the crystal's structure and ground state.", "In our tests on compounds of Rh, Ir, Pd, Pt or Au with oxygen or a halogen, so narrow a gap in r²SCAN was typically 45 to 65% narrower than HSE06's, which may itself be too wide."]}, "run_times": {"this_property": ["Our DFT code, r²SCAN single point with density of states (12 atoms, 256 k-points, 1,800-point k-mesh for the density of states): 66 s on 16 vCPUs (AMD EPYC)."]}}